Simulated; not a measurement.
{"formula": "CrMoF6", "space_group": "R-3", "property": "effective masses", "method": {"name": "r²SCAN+U without spin–orbit coupling or phonons, as the bare bands' conductivity masses, averaged over each edge's carriers at 300 K", "program": "The DFT code and BoltzTraP2 26.3.1"}, "notes": ["A carrier's mass is the harmonic mean over directions.", "The distance to the next band is the least at one k-point, among the states within 0.1 eV of the edge.", "A density-of-states mass is that of one band with both spins which would hold as many carriers.", "The moments are held in their order, which a real crystal may have lost at 300 K. Another order, even of nearly the same energy, can halve or double a heavy mass.", "These masses can depend strongly on the U, and with the same U two codes differed by a quarter in one of our tests. Real carriers in such a crystal may hop as small polarons, which are left out.", "Coordinates of k are in the reciprocal axes of the conventional cell.", "The remaining notes are on the crystal's structure and ground state.", "The gap in r²SCAN+U may be too narrow, but a U on Mo or W can also open a gap in a crystal that is really a metal.", "r²SCAN+U can choose the wrong magnetic order, or give one to a crystal that really has none."], "caution": "Some of these results are doubtful; see the notes after them.", "values": {"electron_mass_mₑ": 1.9, "electron_masses_by_direction_mₑ": {"in the ab plane": 2.0, "along c": 1.8}, "electron_density_of_states_mass_mₑ": 6.1, "effective_density_of_conduction_states_at_300_K_per_cm3": 3.8e+20, "conduction_bottom_at": "zone-boundary point k = (0, 0.5, 1)", "distance_to_the_next_conduction_band_of_its_spin_eV": 0.0, "distance_to_the_conduction_bottom_of_the_other_spin_eV": 0.74, "hole_mass_mₑ": 13, "hole_masses_by_direction_mₑ": {"in the ab plane": 18, "along c": 8.0}, "hole_density_of_states_mass_mₑ": 14, "effective_density_of_valence_states_at_300_K_per_cm3": 1.3e+21, "valence_top_at": "zone-boundary point k = (0, 0, 1.5)", "distance_to_the_next_valence_band_of_its_spin_eV": 0.01, "distance_to_the_valence_top_of_the_other_spin_eV": 0.75}, "structure": {"cell": {"a": 5.067, "c": 13.883}, "sites": [["Cr", "3a", 0, 0, 0], ["Mo", "3b", 0, 0, 0.5], ["F", "18f", 0.0156, 0.3725, 0.7467]], "relaxed_in": "r²SCAN+U (U = 1 eV on Cr and 2.7 eV on Mo)", "starting_structure": "a calculated one from the Materials Project"}, "ground_state": {"method": "r²SCAN+U", "program": "dft", "energy_above_hull_meV_per_atom": 0, "magnetic_order": "ferrimagnetic"}, "notes_on_the_results": {"notes": ["The remaining notes are on the crystal's structure and ground state.", "The crystal's relaxation began in space group P-1 with 8 atoms in the primitive cell, and ended within 0.03 Å of the higher symmetry of space group R-3."], "on_the_method": {"known_error": "We have no test on magnets or on bands as narrow as its holes', whose masses depend strongly on the functional and the U, and whose real carriers often hop as small polarons."}}, "run_times": {"this_property": ["r²SCAN+U single point with band energies, 5 runs (8 atoms, 448 k-points, spin-polarised): from 16 s (bands at 264 k-points) to 20 s (bands at 312 k-points) on 16 vCPUs (AMD EPYC), summing to 92 s.", "BoltzTraP2, band interpolation and Boltzmann transport (8 atoms, 5 bands, 796 irreducible k-points): 27 s on 4 vCPUs (AMD EPYC).", "Together these used 26 vCPU-minutes."]}}